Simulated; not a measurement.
{"formula": "La2Y3Pd2", "space_group": "C2/m", "property": "Bader charges", "method": {"name": "r²SCAN, with Bader's analysis of the density", "program": "our DFT code", "known_error": "In our tests on over 100 crystals, our DFT code's and VASP's mean charges of an element differed by 0.01 e in the median, and by about 0.3 e at most, in perchlorates, where our DFT code's match a calculation with all the electrons."}, "notes": ["Sites are numbered by element in the order of the structure's list, and are given only where an element's atoms differ by 0.05 e or more.", "A Bader charge is not an oxidation state: in a salt it's usually smaller, and in an alloy it also counts how the atoms share the space.", "Our own script averages the atoms' charges, and gives any maximum of the density on a bond between two like atoms of a non-metal or metalloid to those atoms.", "Electrons between the atoms, as in an electride, count as an atom's unless the density has a maximum there.", "The remaining notes are on the crystal's structure and ground state.", "r²SCAN can give a metal moments that are too large, or that the real one lacks, and can choose the wrong order."], "structure": {"cell": {"a": 12.805, "b": 3.789, "c": 9.329, "beta": 117.73}, "sites": [["La", "4i", 0.3384, 0, 0.1875], ["Y", "2a", 0, 0, 0], ["Y", "4i", 0.1161, 0, 0.4376], ["Pd", "4i", 0.3358, 0, 0.76]], "relaxed_in": "r²SCAN", "starting_structure": "a calculated one from the Alexandria database"}, "values": {"mean_charges_e": {"La": 0.58, "Y": 1.08, "Pd": -2.19}, "charges_of_unlike_sites_e": {"Y1": 1.24, "Y2": 0.99}, "mean_basin_volumes_Å3": {"La": 31.7, "Y": 22.8, "Pd": 34.2}}, "ground_state": {"method": "r²SCAN", "program": "our DFT code", "energy_above_hull_meV_per_atom": 17, "magnetic_order": "ferromagnetic"}, "run_times": {"this_property": ["Our DFT code, r²SCAN single point with Bader charges (7 atoms, 432 k-points, spin-polarised): 50 s on 16 vCPUs (AMD EPYC)."]}}